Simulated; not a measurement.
{"formula": "MnCoRhGa", "space_group": "F-43m", "property": "Raman spectrum", "method": {"name": "harmonic modes at Γ, from force constants by displacements in r²SCAN", "program": "The DFT code, with our own scripts for the modes and their symmetries", "known_error": "In our tests on 8 metals, half of 23 measured Raman lines were met within 2.1%, but three were 13 to 15% off."}, "notes": ["The lines' areas aren't calculated.", "The magnetic order has less symmetry than the atoms, and the modes are averaged over its domains, so any splitting that it causes is left out.", "Scattering by magnons is left out.", "The k-points can move a metal's low modes far: in our tests a denser mesh raised one by half in one metal, and made a large imaginary one real in another.", "The remaining notes are on the crystal's structure and ground state.", "r²SCAN puts the magnetic metals Cr, Fe and Co too low in energy beside many of their compounds, so one that has been made can seem unstable, most of all where that element is among its competing phases.", "r²SCAN can give a metal moments that are too large, or that the real one lacks, and can choose the wrong order."], "caution": "Some of these results are doubtful; see the notes after them.", "values": {"lines_allowed_by_symmetry": 3, "strongest_line_cm-1": null, "strongest_line_percent_of_area": null, "strongest_line_efficiency_1e-9_per_cm_per_sr": null, "total_efficiency_1e-9_per_cm_per_sr": null, "lines": [{"frequency_cm-1": 200, "symmetry": "T2", "kinetic_energy_and_motion": "Co 53%, Rh 45%"}, {"frequency_cm-1": 210, "symmetry": "T2", "kinetic_energy_and_motion": "Ga 73%, Mn 16%"}, {"frequency_cm-1": 252, "symmetry": "T2", "kinetic_energy_and_motion": "Mn 65%, Co 19%"}], "optical_modes_by_where_symmetry_allows_them": {"Raman and infrared": "3T2"}}, "structure": {"cell": {"a": 5.927}, "sites": [["Mn", "4a", 0, 0, 0], ["Co", "4c", 0.25, 0.25, 0.25], ["Rh", "4d", 0.75, 0.75, 0.75], ["Ga", "4b", 0.5, 0.5, 0.5]], "relaxed_in": "r²SCAN", "starting_structure": "a calculated one from the Materials Cloud three-dimensional crystals database, as copied in the data set Massive Atomic Diversity"}, "ground_state": {"method": "r²SCAN", "program": "dft", "energy_above_hull_meV_per_atom": 42, "magnetic_order": "antiferromagnetic"}, "notes_on_the_results": {"notes": ["In r²SCAN the crystal has no gap, so any laser would be in resonance.", "A separate calculation of its harmonic spectrum, by frozen waves, found no imaginary mode at its own wavevectors.", "The remaining notes are on the crystal's structure and ground state.", "In its magnetic order, a distortion strains the crystal by up to 0.5% and shifts atoms by up to 0.03 Å, which is averaged out in the structure that is given."]}, "run_times": {"this_property": ["r²SCAN finite-difference Γ-point phonons with their ground state (8 atoms, 864 k-points, spin-polarised): 13 min on 16 vCPUs (AMD EPYC)."]}}